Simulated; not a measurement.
{"material": "CrSi on GaN(000-1)", "family": "contacts to nitride semiconductors", "design": {"semiconductor": "GaN", "face": "(000-1)", "contact": "CrSi"}, "method": "Our DFT code. The contact is strained by up to 7% to fit the semiconductor's face, in up to eight orientations. For each, the learned potential PET-MAD searches where the two crystals end and how their outer atoms lie. Cells are ranked by its interface energy plus its energy for straining 1 nm of the contact. The lowest four, of those within 0.4 J/m² of the lowest, are relaxed in r²SCAN with PAW at 480 eV. Each alternates semiconductor and contact, with no vacuum and two interfaces, which are searched separately. Unless the face is polar, its barrier is the mean of the two. The electrostatic potential in the semiconductor's middle places the bulk's HSE06 band edges against r²SCAN's Fermi level, and the result is the mean over the cells. A cell's k-mesh is shifted to leave out the zone's centre and its other high-symmetry points, so that r²SCAN's narrow gap holds the Fermi level back less. VASP supplied the edges' small steps from the k-mesh to the true extrema, and the valence edge's rise by spin–orbit coupling.", "check_against_measurements": {"summary": "This method failed its comparison with measurements on such contacts. Against published electron barriers of 13 contacts on GaN and AlN, it was 1.16 eV off (root mean square), though studies of n-type and p-type layers differ by more than that among themselves. Within one study, the difference between two contacts was 1.00 eV off, which is worse than the 0.42 eV of predicting none. AlGaN₂, BN, most compounds and interface energies are unchecked. That comparison came before the search was made to favour stoichiometric faces, and a rerun of most of its cases was still worse than predicting none. The calculated gaps of GaN and AlN are 3.15 and 5.61 eV, against a measured 3.43 (Liu et al., MRS Proceedings) and 6.02 (Physical Review B 82, 075208, 2010). So these values are this method's, and aren't known to be a real contact's.", "properties": {}}, "no_result": "1 of its 1 cells gave no result, as their electrons didn't reach self-consistency, their distances or energies were impossible, or their runs were lost.", "run_times": ["structure search with the learned potential PET-MAD (103 atoms): 603 s on 16 vCPUs (AMD EPYC).", "r²SCAN relaxation in our DFT code (103 atoms): 4,863 s on 16 vCPUs (Intel Xeon).", "a step, with no result: 8,065 s on 16 vCPUs (AMD EPYC)."]}